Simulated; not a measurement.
{"formula": "AsN", "space_group": "C2/m", "property": "band gap under pressure", "method": {"name": "r²SCAN+rVV10, from cells of slightly less and more volume with the shape and atoms relaxed, at 0 K", "program": "dft", "known_error": "In our tests of r²SCAN on nine mostly stiff crystals without moments, the gap's dE/d ln V was on average 1.0 eV from the measured one and its dE/dP 7 meV per GPa, though a soft crystal's error per GPa can be many times that."}, "notes": ["Its molecules, chains or layers are only weakly bound to one another, so the modulus, and any slope per GPa, is rough.", "The remaining notes are on the crystal's structure and ground state.", "The gap in r²SCAN+rVV10 is typically 20 to 30% too narrow, by our tests."], "caution": "Some of these results are doubtful; see the notes after them.", "values": {"gap_slope_with_pressure_meV_per_GPa": -53.2, "gap_slope_with_log_volume_eV": 0.5, "least_direct_gap_slope_with_log_volume_eV": -0.01, "hydrostatic_bulk_modulus_GPa": 9.5}, "structure": {"cell": {"a": 6.188, "b": 3.562, "c": 9.017, "beta": 110.85}, "sites": [["As", "4i", 0.2087, 0, 0.0813], ["N", "4i", 0.0275, 0, 0.4486]], "relaxed_in": "r²SCAN+rVV10", "starting_structure": "a calculated one from the Alexandria database"}, "ground_state": {"method": "r²SCAN+rVV10", "program": "dft", "energy_above_hull_meV_per_atom": 21, "band_gap_eV": 1.87, "magnetic_order": "none"}, "notes_on_the_results": {"notes": ["With 2% less and more volume (steps of 0.02 in ln V), and the shape and atoms relaxed, the pressure changes by +0.21 and −0.17 GPa, which is a bulk modulus of 9.5 GPa. Each 1% of volume changes a by 0.07%, b by 0.08% and c by 0.69%, and the angles too.", "The r²SCAN+rVV10 gap changes by −9 meV when squeezed and by +11 meV when stretched, so dE/d ln V is 0.50 eV and dE/dP is −53.2 meV per GPa.", "The least direct gap changes by 0 meV when squeezed and by −1 meV when stretched, so its dE/d ln V is −0.01 eV and its dE/dP is 1.2 meV per GPa.", "A slope of under 1 eV in the volume is within the method's error, so even its sign is unsure."]}, "run_times": {"this_property": ["r²SCAN+rVV10 relaxation in a fixed cell, 9 runs (4 atoms, 405 k-points): from 6 s (3 steps) to 13 s (6 steps) on 16 vCPUs (AMD EPYC), summing to 79 s.", "r²SCAN+rVV10 single point with band energies, 3 runs (4 atoms, 120 k-points, bands at 81 k-points): 7 to 10 s each on 4 vCPUs (AMD EPYC), summing to 26 s.", "Together these used 23 vCPU-minutes."]}}